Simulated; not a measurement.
{"formula": "ZrCoRhGa", "space_group": "F-43m", "property": "orbital make-up of the electronic states", "method": {"name": "r²SCAN, with Löwdin's projections of the states", "program": "our DFT code", "known_error": "In our tests on 61 crystals, our DFT code and VASP agreed within 0.05 eV on a centre and 1 point on a share nine times in ten, but another choice of orbitals often changes a share by 10 to 60% of itself, and typically moves a centre by 0.1 eV, or by 0.3 for an early metal's d and 0.7 for a metal's p."}, "notes": ["Our DFT code projects the states on free atoms' orbitals, made orthogonal by Löwdin's method, and our own script averages over energy, so counts and shares are approximate.", "A shell's centre is the mean energy of the middle 80% of its filled states, over all its element's atoms, and its marks are the means around their 10% and 90% points. Its count includes its share of the bonds, so a formally empty shell has one too.", "Energies are from the Fermi level, and states are counted down to −12 eV, or −17 for Zr 4d, Ga 4s and Ga 4p. A shell may have gaps between its marks, so its centre is a mean and needn't be a level. Weight in a distant band can pull a mark far out, and the centre too.", "Densities of states are of both spins, and are converged to about 5%, except beside narrow peaks and in dips. Those at the Fermi level are averaged over about 0.1 eV, so beside a steep edge they take in its tail.", "The rest of the states lies in shells that aren't named, such as most elements' outer s, or in no orbital, as between the atoms. Most metals' empty p shells aren't projected on, so their neighbours' counts and shares take in part of that weight.", "The remaining notes are on the crystal's structure and ground state.", "r²SCAN puts the magnetic metals Cr, Fe and Co too low in energy beside many of their compounds, so one that has been made can seem unstable, most of all where that element is among its competing phases.", "r²SCAN can give a metal moments that are too large, or that the real one lacks, and can choose the wrong order."], "structure": {"cell": {"a": 6.198}, "sites": [["Zr", "4a", 0, 0, 0], ["Co", "4c", 0.25, 0.25, 0.25], ["Rh", "4d", 0.75, 0.75, 0.75], ["Ga", "4b", 0.5, 0.5, 0.5]], "relaxed_in": "r²SCAN", "starting_structure": "a calculated one from the Open Quantum Materials Database"}, "values": {"filled_shells": {"Zr 4d": {"electrons_per_atom": 3.1, "centre_eV": -2.89, "lower_mark_eV": -5.8, "upper_mark_eV": -0.8}, "Co 3d": {"electrons_per_atom": 7.8, "centre_eV": -2.17, "lower_mark_eV": -3.8, "upper_mark_eV": -1.0}, "Rh 4d": {"electrons_per_atom": 8.3, "centre_eV": -3.05, "lower_mark_eV": -4.7, "upper_mark_eV": -1.5}, "Ga 4s": {"electrons_per_atom": 1.2, "centre_eV": -7.36, "lower_mark_eV": -8.6, "upper_mark_eV": -2.6}, "Ga 4p": {"electrons_per_atom": 2.5, "centre_eV": -3.34, "lower_mark_eV": -5.3, "upper_mark_eV": -0.8}}, "states_at_the_fermi_level_per_eV_per_atom": 0.3, "mean_states_per_eV_per_atom_in_ranges_from_the_fermi_level": {"−1.5 to 0 eV": 0.78, "−0.3 to 0 eV": 0.3, "0 to 0.3 eV": 0.31, "0 to 1.5 eV": 0.48}, "shares_at_the_fermi_level_percent": {"Zr 4d": 27, "Rh 4d": 24, "Co 3d": 20, "Ga 4p": 19, "Ga 4s": 1, "the rest": 9}, "states_at_the_fermi_level_per_eV_per_atom_of_its_element": {"Zr 4d": 0.32, "Co 3d": 0.24, "Rh 4d": 0.29, "Ga 4s": 0.017, "Ga 4p": 0.22}}, "ground_state": {"method": "r²SCAN", "program": "our DFT code", "energy_above_hull_meV_per_atom": 10, "magnetic_order": "antiferromagnetic"}, "notes_on_the_results": {"notes": ["Within 1.5 eV of the Fermi level the density of states, per eV and atom and averaged over about 0.1 eV, is highest (1.68) at the lower end of that range. Within 1.5 eV of the Fermi level it is lowest (0.28) at +0.80 eV."]}, "run_times": {"this_property": ["Our DFT code, r²SCAN single point with density of states (8 atoms, 384 k-points, 2,475-point k-mesh for the density of states, spin-polarised): 32 s on 16 vCPUs (AMD EPYC)."]}}